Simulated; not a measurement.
{"formula": "ScP2Se6", "space_group": "R3", "property": "one free layer's structure and bands, and the energy to peel it off the crystal", "method": {"name": "r²SCAN+rVV10", "program": "dft", "known_error": "Layers with moments or a Hubbard U are all but untested against measurement, and in our tests of r²SCAN+rVV10 on others its exfoliation energies lay within the wide scatter of measurements for three crystals and 35% under the one measurement for a fourth, and of gapless layers only graphene has been compared, whose work function it put 0.3 eV too low."}, "notes": ["The layer's values leave out spin–orbit coupling.", "The free layer keeps the order of spins that it has within the crystal, and no other was tried.", "r²SCAN can give a metal moments that the real one lacks, so the layer's may be false, and so may the bands that it has with them.", "The shortest contact between the crystal's layers is Se–Se.", "The layer was relaxed with about 14 Å of vacuum between its images, keeping its symmetry, and wasn't tested for distortions or unstable vibrations. Its cell is converged to about 0.3% by its stress, with any steps made between relaxations in fixed cells.", "The space group and the ground state are the bulk crystal's, as are the sizes of the errors in the later notes, though their warnings about the method hold for the layer too."], "caution": "Some of these results are doubtful; see the notes after them.", "structure": {"free_layer": {"layer_group_in_its_standard_setting": "p312", "cell": {"a": 6.343, "b": 6.343, "gamma": 120.0}, "columns": ["element", "x", "y", "height_Å"], "atoms": [["Sc", 0.0, 0.0, 0.0], ["P", 0.3333, 0.6667, -1.122], ["P", 0.3333, 0.6667, 1.122], ["Se", 0.0104, 0.6802, -1.75], ["Se", 0.3198, 0.3302, -1.75], ["Se", 0.6698, 0.9896, -1.75], ["Se", 0.0104, 0.3302, 1.75], ["Se", 0.3198, 0.9896, 1.75], ["Se", 0.6698, 0.6802, 1.75]], "relaxed_in": "r²SCAN+rVV10"}, "bulk_crystal": {"cell": {"a": 6.343, "c": 20.06}, "sites": [["Sc", "3a", 0, 0, 0], ["P", "3a", 0, 0, 0.2769], ["P", "3a", 0, 0, 0.3892], ["Se", "9b", 0.0017, 0.3409, 0.7531], ["Se", "9b", 0.0037, 0.6583, 0.58]], "relaxed_in": "r²SCAN+rVV10", "starting_structure": "a calculated one from the Alexandria database"}}, "values": {"exfoliation_energy_meV_per_Å2": 16.6, "exfoliation_energy_meV_per_atom": 64, "exfoliation_energy_from_a_better_stacking_meV_per_Å2": 18.0, "layer_band_gap_eV": 0.0, "layer_states_at_fermi_level_per_eV_per_atom": 0.76, "layer_gap_of_one_spin_eV": 2.12, "layer_work_function_eV": 6.31, "layer_magnetic_order": "ferromagnetic", "layer_net_moment_μB_per_formula_unit": 1.0, "layer_thickness_between_outermost_nuclei_Å": 3.5, "layer_strain_when_freed_percent": 0.0, "layer_spacing_in_the_crystal_Å": 6.69, "shortest_contact_between_layers_Å": 3.82}, "ground_state": {"method": "r²SCAN+rVV10", "program": "dft", "energy_above_hull_meV_per_atom": 45, "magnetic_order": "ferromagnetic", "kind_of_order_is_decided_in_this_method": false}, "notes_on_the_results": {"notes": ["By an estimate from runs of rigid layers, the crystal would gain 1.3 meV/Å² by sliding its layers to another stacking.", "The layer is a half-metal, whose Fermi level lies in the gap of one spin.", "The remaining notes are on the crystal's structure and ground state.", "The magnetic order is undecided, since the lowest states are too close to rank with confidence. DFT often gives a metal weak moments that the real one lacks, so this one's may not be real."]}, "run_times": {"this_property": ["r²SCAN+rVV10 single point, 11 runs (9 atoms, spin-polarised): from 16 s (81 k-points, cell with vacuum) to 2.1 min (810 k-points) on 16 vCPUs (AMD EPYC), summing to 12 min.", "r²SCAN+rVV10 relaxation in a fixed cell, 2 runs (9 atoms, 81 k-points, spin-polarised, cell with vacuum, 5 steps): 22 to 23 s each on 16 vCPUs (AMD EPYC).", "r²SCAN+rVV10 single point with band energies, 2 runs (9 atoms, 81 k-points, spin-polarised, cell with vacuum): 20 s (bands at 21 k-points) and 32 s (bands at 54 k-points) on 16 vCPUs (AMD EPYC).", "Together these used 3.7 vCPU-hours."]}}